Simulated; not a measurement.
{"formula": "Li2Pd3B", "space_group": "P4_332", "property": "optical response and colour of a metal", "method": {"name": "r²SCAN", "program": "dft", "known_error": "In our tests on 21 metals, its reflectance near 633 nm missed the measured one by 4 percentage points in the median, but by 19 to 28 in copper, TiN and AuAl₂, and in an earlier test by 38 in VN."}, "notes": ["The spectrum is that of independent particles, without local fields or spin–orbit coupling. The free electrons' damping isn't calculated, but taken as 0.1 eV. The transitions between bands are smeared by 0.1 eV, and their lifetimes, which would smooth peaks and dips, are left out.", "A reflectance is a flat surface's at normal incidence, and the colour is that of its mirror reflection in daylight. They and ε are means over polarisations. The film is free-standing and has that mean ε, and the sunlight is AM1.5G. The sphere is far smaller than the wavelength, and a value for a range is a mean over photon energy.", "The lowest plasmon is taken as the first energy at which ε₁ rises through zero with an ε₂ under 2, or under 5 if that zero is sharp."], "structure": {"cell": {"a": 6.772}, "sites": [["Li", "8c", 0.4454, 0.4454, 0.4454], ["Pd", "12d", 0.125, 0.6938, 0.5562], ["B", "4a", 0.125, 0.125, 0.125]], "relaxed_in": "r²SCAN", "starting_structure": "a measured one from the Crystallography Open Database"}, "values": {"unscreened_plasma_energy_of_free_electrons_eV": 2.82, "lowest_plasmon_eV": null, "interband_onset_eV": null, "reflectance_percent": {"450 nm": 56, "550 nm": 55, "633 nm": 53, "650 nm": 53}, "permittivity_at_633_nm": {"ε1": -2.0, "ε2": 16}, "interband_ε2": {"0.5 eV": 87, "0.75 eV": 62, "1 eV": 34, "1.25 eV": 23, "1.5 eV": 23, "2 eV": 17, "3 eV": 9.9, "5 eV": 3.7}, "plasmonic_quality_−ε1/ε2_at_633_nm": 0.12, "colour_CIELAB": {"L*": 79, "a*": -1, "b*": -1, "C*": 1}, "sunlight_absorbed_by_an_opaque_piece_percent": 39, "daylight_through_a_10_nm_film_percent": 27, "absorption_of_a_small_sphere_in_water_um2_per_um3": {"400 to 700 nm": 19, "700 to 1350 nm": 5.9}, "mean_interband_ε2_from_800_to_2500_nm": 42}, "ground_state": {"method": "r²SCAN", "program": "dft", "energy_above_hull_meV_per_atom": 0, "magnetic_order": "none"}, "notes_on_the_results": {"notes": ["The mean ε₁ first rises through zero at 5.96 eV, but with an ε₂ of 3.2 that is too damped to count as a plasmon. With such a loss a zero counts only if its width is under a fifth of its energy, and this one's width is more than that energy. The mean ε has no plasmon up to 24 eV.", "Up to 8 eV, the mean ε₂ of the transitions between bands has a local peak of 3.5 at 7.2 eV. It is already over 1 at 0.3 eV, the lowest energy that is looked at, so no onset is given.", "Between 0.5 and 5 eV, a small sphere of it in water absorbs with its most prominent peak at 4.76 eV, where its cross-section for each volume is 102 μm² per μm³ and ε is −1.5 + 4.0i. The sphere's plasmon needs ε₁ near −3.5 and a small ε₂."]}, "run_times": {"this_property": ["r²SCAN single point with independent-particle optics (24 atoms, 256 k-points, 286 bands, k·p interpolation between the k-points): 3.2 min on 4 vCPUs (AMD EPYC)."]}}